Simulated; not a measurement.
{"formula": "Ba2MgB2S6", "space_group": "C2/m", "property": "surface energy and band edges", "of": {"face": "(2 0 -1)", "termination": "S, with B at 0.20 Å beneath it as cut"}, "method": {"name": "r²SCAN on a slab, with HSE06 for the band edges that are marked so", "program": "dft", "known_error": "In our tests on ten faces, ionisation energies were on average 0.4 eV off in HSE06 and 0.8 in r²SCAN, and up to 1.1 and 1.7 too low (MgO), and seven faces' affinities 0.3 and 0.4 eV off on average, and up to 0.9 and 1.2; the surface energy is untested."}, "notes": ["The band edges are the crystal's own, and leave out the face's states in the gap.", "The cut breaks 13.2 Ba–S (3.25 to 3.33 Å) and 4.4 B–S (1.81 Å) bonds per nm², for the two new faces together.", "The slab is bare and stoichiometric. A learned potential (PET-OMat) chose its cut and starting positions, from which r²SCAN relaxed it, with its middle held. A reconstruction may have been missed.", "The remaining notes are on the crystal's structure and ground state.", "The gap in r²SCAN is typically 20 to 30% too narrow, by our tests."], "caution": "Some of these results are doubtful; see the notes after them.", "values": {"surface_energy_J_per_m2": 0.48, "ionisation_energy_eV": 5.57, "electron_affinity_eV": 3.41, "ionisation_energy_hse06_eV": 5.98, "electron_affinity_hse06_eV": 3.25, "gap_at_face_eV": 1.82, "filled_surface_states_above_valence_top_eV": 0.33, "tensile_surface_stress_averaged_over_directions_N_per_m": 0.6, "outer_atoms_move_out_from_slab_middle_A": {"S": -0.06}}, "structure": {"cell": {"a": 11.452, "b": 6.45, "c": 7.671, "beta": 118.28}, "sites": [["Ba", "4i", 0.2078, 0, 0.7048], ["Mg", "2a", 0, 0, 0], ["B", "4i", 0.4462, 0, 0.2342], ["S", "4i", 0.272, 0, 0.1652], ["S", "8j", 0.0383, 0.2572, 0.2775]], "relaxed_in": "r²SCAN", "starting_structure": "a calculated one from the Alexandria database", "slab": {"atoms": 33, "thickness_A": 16.4, "surface_cell": {"a": 6.45, "b": 7.77, "gamma": 65.5}}}, "ground_state": {"method": "r²SCAN", "program": "dft", "energy_above_hull_meV_per_atom": 38, "magnetic_order": "none"}, "notes_on_the_results": {"notes": ["Relaxing forms new B–S bonds of 1.81 Å in place of severed ones.", "It moves B atoms by up to 1.3 Å, so the values are of a face that has rearranged, and may no longer end as it was cut.", "Another cut of this face gives 0.59 J/m²."]}, "run_times": {"this_property": ["The learned potential PET-OMat, first guess at the structure, which DFT may not use (11 atoms): 9 s on 4 vCPUs (AMD EPYC).", "The learned potential PET-OMat, screening and relaxations of candidate slabs, 3 runs (at most 128 atoms): from 65 s (1 face) to 6.0 min (12 faces) on 16 vCPUs (AMD EPYC), summing to 8.9 min.", "r²SCAN relaxation in a fixed cell, 8 runs (9 k-points, cell with vacuum): from 9 s (22 atoms, 5 steps) to 23 s (44 atoms, 6 steps) on 16 vCPUs, summing to 2.0 min.", "r²SCAN single point, 10 runs: from 8 s (11 atoms, 4×4×4 k-mesh) to 46 s (22 atoms, 16 k-points, cell with vacuum) on 4 vCPUs, summing to 3.5 min.", "r²SCAN single point, 5 runs (cell with vacuum): from 10 s (33 atoms, 12 k-points) to 16 s (33 atoms, 16 k-points) on 16 vCPUs (AMD EPYC), summing to 68 s.", "r²SCAN single point with band energies, 4 runs (cell with vacuum): from 20 s to 60 s (both of those: 33 atoms, 16 k-points, bands at 13 k-points) on 16 vCPUs, summing to 2.2 min.", "r²SCAN single point with band energies, 2 runs (11 atoms, bands at 1 k-point): 7 s (30 k-points) and 8 s (36 k-points) on 4 vCPUs (Intel Xeon).", "HSE06 single point with band energies (11 atoms, 36 k-points, bands at 3 k-points): 10 s on 16 vCPUs (AMD EPYC).", "HSE06 single point, 4 runs (4 k-points, cell with vacuum): from 14 s (22 atoms) to 32 s (33 atoms) on 16 vCPUs (AMD EPYC), summing to 81 s.", "Together these used 4.5 vCPU-hours.", "These runs were for 4 cuts of its faces together."]}}